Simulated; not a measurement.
{"formula": "Sc2Ti4Si3N3", "space_group": "C2/c", "property": "relaxed structure and formation energy", "method": {"name": "r²SCAN", "program": "dft", "known_error": "On compounds other than oxides and halides in our tests, it missed measured formation enthalpies by 0.06 eV per atom and volumes by 1.6% on average. Its competing phases and elements may have used any of our builds. Put on one zero, their energies agreed within 0.13 meV per atom in nine of ten, but about one magnetic run in fifty ended in another state."}, "notes": ["The hull is built from a list of measured and predicted phases of these elements, in the same method. Most of those were relaxed by a learned potential and then loosely by DFT, which in a few left the potential's cell as it was.", "In our tests the cohesive energies of 22 transition metals missed by 0.4 eV per atom on average, and a compound carries its elements' errors in proportion.", "The states at the Fermi level are averaged over about 0.1 eV.", "A label such as Ti1 counts that element's sites, in the structure's order.", "Our list of phases has no other structure of this formula, so none was compared."], "structure": {"cell": {"a": 9.176, "b": 5.296, "c": 13.265, "beta": 103.67}, "sites": [["Sc", "8f", 0.045, 0.0814, 0.8945], ["Ti", "8f", 0.1121, 0.4125, 0.0852], ["Ti", "8f", 0.223, 0.4188, 0.415], ["Si", "4e", 0, 0.485, 0.25], ["Si", "8f", 0.2152, 0.131, 0.251], ["N", "4c", 0.25, 0.25, 0], ["N", "8f", 0.0839, 0.2512, 0.4999]], "relaxed_in": "r²SCAN", "before_relaxation": {"source": "a calculated one from the Open Quantum Materials Database", "space_group": "C2/c", "cell": {"a": 9.187, "b": 5.303, "c": 13.3, "beta": 103.59}, "sites": [["Sc", "8f", 0.0454, 0.0815, 0.8949], ["Ti", "8f", 0.1123, 0.413, 0.0854], ["Ti", "8f", 0.2226, 0.4186, 0.4146], ["Si", "4e", 0, 0.4913, 0.25], ["Si", "8f", 0.2129, 0.1283, 0.2509], ["N", "4c", 0.25, 0.25, 0], ["N", "8f", 0.0835, 0.2503, 0.5]]}}, "values": {"formation_energy_eV_per_atom": -1.339, "energy_above_hull_meV_per_atom": 111, "cohesive_energy_eV_per_atom": 5.94, "band_gap_eV": 0.0, "states_at_fermi_level_per_eV_per_atom": 0.45, "unenhanced_sommerfeld_coefficient_mJ_per_K2_per_mol_of_atoms": 1.06, "density_g_per_cm3": 4.32, "volume_Å3_per_atom": 13.05, "magnetic_order": "none", "dimensions_of_bonding": 3, "is_polar": false, "nearest_neighbours_Å": {"Ti–N": 2.07, "Sc–N": 2.22, "Ti–Si": 2.64}, "neighbours": {"Sc": "3 N (2 at 2.22 and 1 at 2.25 Å), 3 Si (1 at 2.92 and 2 at 2.96 Å), 8 Ti (2 at 3.02, 2 at 3.03 and 4 at 3.09 Å) and 1 Sc at 3.22 Å", "Ti1 and Ti2": "3 N at 2.07 to 2.09 Å, 3 Si at 2.64 to 2.66 Å, 5 Ti at 2.83 to 3.08 Å and 4 Sc at 3.02 to 3.09 Å", "Si1 and Si2": "4 Ti at 2.64 to 2.66 Å, 4 Si at 2.72 to 2.73 Å and 2 Sc at 2.92 to 2.96 Å", "N1 and N2": "4 Ti at 2.07 to 2.09 Å and 2 Sc at 2.22 to 2.25 Å [NTi₄Sc₂ octahedron, angles 85 to 95°]"}, "lowest_mixture_of_other_formulas": [{"formula": "TiSi", "space_group": "Pnma", "share_of_atoms": 0.5, "formation_energy_eV_per_atom": -0.796, "structure_is_from": "the Materials Project"}, {"formula": "ScTiN2", "space_group": "R-3m", "share_of_atoms": 0.25, "formation_energy_eV_per_atom": -2.065, "structure_is_from": "Alexandria"}, {"formula": "Sc5TiN6", "space_group": "C2/m", "share_of_atoms": 0.25, "formation_energy_eV_per_atom": -2.145, "structure_is_from": "Alexandria"}], "energy_above_that_mixture_meV_per_atom": 111}, "notes_on_the_results": {"notes": ["DFT reaches this structure both by itself and after a learned potential has taken the relaxation's first steps. No distortion of lower symmetry was looked for, except any that an order of spins or orbitals brings, so the crystal may be unstable against one.", "Through its 3 N, Sc shares edges with 1 Sc and 2 Ti, and corners with 1 Sc (Sc–N–Sc 180°) and 8 Ti. Through its 3 N, each Ti shares edges with 1 Sc and 2 Ti, and corners with 4 Sc and 5 Ti (Ti–N–Ti 94 to 180°). That count leaves out Si.", "The formation energy is relative to hcp Sc (ferromagnetic in r²SCAN, unlike the real metal; the moments lower that metal by about 40 meV per Sc atom), ω-Ti (lower in r²SCAN than its usual form), diamond Si and N₂ molecules.", "No lower state came from starting with parallel or opposed spins."]}, "run_times": {"relaxation_and_ground_state": ["The learned potential PET-MAD, first guess at the structure, which DFT may not use (24 atoms): 13 s on 4 vCPUs (AMD EPYC).", "r²SCAN single point, 14 runs: from 7 s (24 atoms, 120 k-points, light settings) to 63 s (48 atoms, 60 k-points, spin-polarised, light settings) on 16 vCPUs, summing to 6.8 min.", "r²SCAN relaxation, 2 runs (24 atoms): 16 s (50 k-points, 4 steps) and 35 s (144 k-points, 7 steps) on 16 vCPUs (Intel Xeon).", "r²SCAN single point with band energies (24 atoms, 180 k-points, bands at 234 k-points): 60 s on 16 vCPUs (Intel Xeon).", "Together these used 2.3 vCPU-hours."]}}